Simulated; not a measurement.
{"formula": "SnF2", "space_group": "P2_12_12_1", "property": "relaxed structure and formation energy", "method": {"name": "r²SCAN", "program": "our DFT code", "known_error": "On oxides and halides in our tests, it missed measured formation enthalpies by 0.07 eV per atom and volumes by 1% on average. Its competing phases and elements may have used any of our builds. Put on one zero, their energies agreed within 0.13 meV per atom in nine of ten, but about one magnetic run in fifty ended in another state."}, "notes": ["A learned potential took the relaxation's first steps, and DFT finished it. No distortion of lower symmetry was looked for, except any that an order of spins or orbitals brings, so the crystal may be unstable against one.", "The values with spin–orbit coupling rest on a further run, with no atom moved. All the others leave it out. In our tests on six compounds, our DFT code and VASP differed by 0.01 eV per atom on average in the coupling's effect on the formation energy.", "The hull is built from a list of measured and predicted phases of these elements, in the same method. Most of those were relaxed by a learned potential and then loosely by DFT, which in a few left the potential's cell as it was.", "A label such as F1 counts that element's sites, in the structure's order.", "The formation energy is relative to grey Sn and F₂ molecules.", "A real form can lie above another if it is made at high pressure or temperature. DFT can also misrank two forms, as r²SCAN puts rutile above anatase, and hcp Co above bcc.", "The gap of a halide in r²SCAN is typically 25 to 35% too narrow, by our tests."], "structure": {"cell": {"a": 4.943, "b": 5.164, "c": 8.584}, "sites": [["Sn", "4a", 0.2446, -0.0005, 0.3773], ["F", "4a", 0.0437, 0.6252, 0.4698], ["F", "4a", 0.1039, 0.2637, 0.7159]], "relaxed_in": "r²SCAN", "before_relaxation": {"source": "a calculated one from the Materials Project", "space_group": "P2_12_12_1", "cell": {"a": 4.902, "b": 5.163, "c": 8.428}, "sites": [["Sn", "4a", 0.2351, 0.0054, 0.3771], ["F", "4a", 0.0349, 0.6234, 0.4641], ["F", "4a", 0.101, 0.2538, 0.7105]]}}, "values": {"formation_energy_eV_per_atom": -2.398, "energy_above_hull_meV_per_atom": 8, "cohesive_energy_eV_per_atom": 4.07, "band_gap_eV": 3.66, "gap_is_direct": false, "least_direct_gap_eV": 4.26, "density_g_per_cm3": 4.75, "volume_Å3_per_atom": 18.26, "magnetic_order": "none", "formation_energy_with_spin_orbit_eV_per_atom": -2.387, "band_gap_with_spin_orbit_eV": 3.64, "least_direct_gap_with_spin_orbit_eV": 4.18, "dimensions_of_bonding": 3, "is_polar": false, "nearest_neighbours_Å": {"Sn–F": 2.08}, "neighbours": {"Sn": "4 F (2 at 2.08, 1 at 2.30 and 1 at 2.31 Å) [SnF₄, all to one side, with angles of 80, 81, 88 and 153°]", "F1": "2 Sn at 2.08 and 2.31 Å (141° apart)", "F2": "2 Sn at 2.08 and 2.30 Å (149° apart)"}, "lowest_mixture_of_other_formulas": [{"formula": "Sn7F16", "space_group": "C2/c", "share_of_atoms": 0.958, "formation_energy_eV_per_atom": -2.487, "structure_is_by_analogy": true}, {"formula": "Sn", "share_of_atoms": 0.042}], "energy_above_that_mixture_meV_per_atom": -15}, "measured": ["Measured on SnF2 (C2/c): cohesive energy 3.81 eV per atom (heats of formation).", "Measured on SnF2 (monoclinic, C2/c): density 4.85 g/cm³.", "Measured on SnF2 (monoclinic, C2/c): density 4.87 g/cm³ (single crystal).", "Measured on SnF2 (monoclinic, C2/c): density 4.875 g/cm³ (single crystal, 293 K, X-ray).", "Measured on SnF2 (C2/c): formation enthalpy -2.24 eV/atom (298.15 K).", "Measured on SnF2 (C2/c): formation enthalpy -648.5 kJ/mol (298.15 K).", "Measured on SnF2 (monoclinic, C2/c): formation enthalpy -649 kJ/mol.", "Measured: volume 18.11 Å³/atom (diffraction)."], "notes_on_the_results": {"notes": ["Through its 4 F, Sn shares corners with 4 Sn (Sn–F–Sn 141 to 149°).", "The crystal lies 8 meV per atom above another structure of this formula, one from our own calculations in space group Pbcn. That structure has a formation energy of −2.406 eV per atom and 17.5 Å³ per atom, and is listed with 12 atoms in its primitive cell. On its own mesh of k-points, that structure's gap is 3.4 eV in r²SCAN.", "Another structure of this formula, a measured one (COD 1523455) in space group C2/c, lies 4 meV per atom below the crystal, which counts as a tie, and its volume is about 4% smaller.", "The relaxed crystal is itself among the listed phases, one from the Materials Project, and the Materials Project or the COD lists a sample in its space group.", "No moments survive from a start with parallel spins.", "The band gap is indirect, from Γ to the zone-boundary point k = (0.5, 0.5, 0). The least direct gap lies at a point near k = (0.24, 0.25, 0). Here k is in the reciprocal axes of the conventional cell."]}, "run_times": {"relaxation_and_ground_state": ["Our DFT code, r²SCAN single point, 2 runs (12 atoms): 7 s (36 k-points) and 10 s (48 k-points, spin-polarised) on 4 vCPUs (AMD EPYC).", "Our DFT code, r²SCAN relaxation, 2 runs (12 atoms): 14 s (48 k-points, 11 steps) and 20 s (180 k-points, 2 steps) on 4 vCPUs.", "Our DFT code, r²SCAN single point with band energies, 5 runs (12 atoms, 48 k-points): from 7 s (bands at 5 k-points) to 16 s (bands at 69 k-points) on 4 vCPUs (AMD EPYC), summing to 57 s.", "Our DFT code, r²SCAN+SOC single point with band energies (12 atoms, 36 k-points, bands at 15 k-points): 11 s on 16 vCPUs (AMD EPYC).", "Together these used 10 vCPU-minutes."]}}